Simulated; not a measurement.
{"formula": "CaGeO3", "space_group": "Pnma", "property": "the elastic constants, and the bulk, shear and Young's moduli, in a hybrid", "method": {"name": "small strains in a hybrid, starting from the crystal as relaxed in B3LYP", "program": "dft", "run_in": "B3LYP", "as_run": ["The DFT code strained the relaxed crystal in B3LYP. Its stresses are corrected for a coarse k-mesh by runs of r²SCAN."], "in_general": "The crystal is strained slightly along each independent direction, in the hybrid that relaxed it and its own magnetic order. Each cell's atoms are relaxed on a coarse k-mesh, and r²SCAN's change of stress on a fine one corrects for that, except in a magnetic or correlated insulator, or where a strain nearly closes r²SCAN's gap. The moduli are Hill's means at 0 K. The DFT code relaxes the crystal and each strained cell's atoms, and gives the stresses. Our own scripts combine them and fit the constants."}, "notes": ["The DFT code strained the relaxed crystal in B3LYP. Its stresses are corrected for a coarse k-mesh by runs of r²SCAN."], "values": {"bulk_modulus_in_GPa": 185, "shear_modulus_in_GPa": 109, "Young's_modulus_in_GPa": 274}, "structure": {"cell": {"a": 5.339, "b": 7.503, "c": 5.299}, "sites": [["Ca", "4c", 0.0375, 0.25, 0.4925], ["Ge", "4a", 0, 0, 0], ["O", "4c", 0.485, 0.25, 0.5706], ["O", "8d", 0.2135, 0.5367, 0.712]], "relaxed_in": "B3LYP", "starting_structure": "a calculated one from the Materials Project"}, "notes_on_the_results": {"notes": ["Elastic constants in GPa (atoms relaxed under strains of about 1%, x along a and y in the plane of a and b): C₁₁ = 317, C₁₂ = 121, C₁₃ = 102, C₂₂ = 309, C₂₃ = 132, C₃₃ = 329, C₄₄ = 125, C₅₅ = 87.8, C₆₆ = 143.", "A polycrystal, by Hill's mean: bulk modulus 185 GPa, shear modulus 109 GPa, Young's modulus 274 GPa, Poisson's ratio 0.25.", "Held at B3LYP's lattice and not its own, and with its atoms relaxed, r²SCAN gives a bulk modulus of 177 GPa and a shear modulus of 110 GPa."]}, "run_times": {"this_calculation": ["r²SCAN relaxation in a fixed cell for the elastic constants, 7 runs (20 atoms, 96 k-points): from 11 s (4 steps) to 32 s (5 steps) on 16 vCPUs, summing to 2.0 min.", "B3LYP relaxation in a fixed cell for the elastic constants, 6 runs (20 atoms, 24 k-points): from 22 s to 63 s (both of those: 3 steps) on 16 vCPUs, summing to 3.5 min.", "r²SCAN single point for the elastic constants, 12 runs (20 atoms): from 5 s (24 k-points) to 10 s (96 k-points) on 4 vCPUs (AMD EPYC), summing to 85 s.", "Together these used 95 vCPU-minutes."]}}